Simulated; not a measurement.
{"formula": "InSn2SbSe5", "space_group": "Cmc2_1", "property": "refractive index and optical absorption", "method": {"name": "r²SCAN+rVV10 by independent particles, moved to HSE06's gap, without excitons, local fields, phonons or spin–orbit coupling", "program": "dft", "known_error": "In our tests on 54 crystals with direct gaps over 1.2 eV, it missed the refractive index measured below the gap by 3% on average, while Abbe numbers were about a quarter too high, and absorption near the edge was often only half the measured."}, "notes": ["Local fields would lower the index and the absorption most for light polarised perpendicular to its layers. In our tests on four layered semiconductors, that index less the one within the layers was 0.2 to 0.6 too high, so a large birefringence may be half the real one, and a small one many times too small or of the wrong sign. If p, d or f levels of Sb form a band edge, spin–orbit coupling mixes them, which can shrink the spread between polarisations.", "The onsets share the error of HSE06's gap. In our tests on 150 semiconductors to which it gave 1 to 4 eV, HSE06 missed the measured gap by 0.3 eV on average, and was up to about 1 eV too narrow in ionic ones.", "Coordinates of k are in the reciprocal axes of the conventional cell.", "The remaining notes are on the crystal's structure and ground state.", "Without spin–orbit coupling, a narrow gap in r²SCAN+rVV10 of a compound of Sb, Te, Hg or Tl can be too wide as well as too narrow."], "caution": "Some of these results are doubtful; see the notes after them.", "values": {"refractive_index_at_long_wavelengths": 3.77, "electronic_permittivity": 14.2, "refractive_index_at_589_nm": 5.2, "refractive_index_at_589_nm_by_polarisation": {"along a": 5.84, "along b": 4.57, "along c": 5.16}, "birefringence_at_long_wavelengths": 0.354, "birefringence_at_589_nm": 1.269, "abbe_number": null, "onset_of_direct_absorption_at_1_per_μm_eV": 1.38, "onset_above_band_gap_eV": 0.19, "onset_of_direct_absorption_at_10_per_μm_eV": 1.79, "direct_absorption_at_589_nm_per_μm": 36, "efficiency_of_an_ideal_solar_cell_0.5_μm_thick_by_direct_absorption_percent": 27.3}, "structure": {"cell": {"a": 4.057, "b": 18.187, "c": 13.382}, "sites": [["In", "4a", 0, 0.0471, 0], ["Sn", "4a", 0, 0.3632, 0.2362], ["Sn", "4a", 0, 0.3738, 0.8816], ["Sb", "4a", 0, 0.298, 0.5951], ["Se", "4a", 0, 0.0228, 0.3354], ["Se", "4a", 0, 0.1484, 0.5915], ["Se", "4a", 0, 0.1882, 0.948], ["Se", "4a", 0, 0.2075, 0.2506], ["Se", "4a", 0, 0.4678, 0.6184]], "relaxed_in": "r²SCAN+rVV10", "starting_structure": "a calculated one from the Alexandria database"}, "ground_state": {"method": "r²SCAN+rVV10", "program": "dft", "energy_above_hull_meV_per_atom": 39, "magnetic_order": "none"}, "notes_on_the_results": {"notes": ["Every transition is moved up by 0.25 eV, which makes the least direct gap 1.38 eV, as in HSE06. The band gap in HSE06 is 1.19 eV, and without phonons nothing is absorbed between the two.", "The transition across r²SCAN+rVV10's least direct gap, at a point near k = (0, 0.5, 0.25), is allowed: its Kane energy 2|p|²/m is 1.25 eV, as a mean over polarisations (0.00 along a, 0.23 along b and 3.5 along c).", "Some polarisation reaches 1 per μm at 1.38 eV, and at 1.51 eV all of them do, a spread of 0.13 eV. By axis, it is first reached at 1.51 eV along a, 1.47 eV along b and 1.38 eV along c.", "Up to 8 eV, the mean ε₂, smoothed by 0.1 eV, has peaks of 18 at 2.2 eV and 19 at 3.4 eV.", "Light of 589 nm lies above the direct gap, so the index there is the real part of a complex one, which we haven't tested and which can change fast with the wavelength. The mean index doesn't rise from 656 nm to 486, where it is 5.13 and 4.28, so it has no Abbe number.", "Sunlight (AM1.5G) offers 40.5 mA/cm² above the band gap of 1.19 eV, of which a film 500 nm thick on a mirror, with no reflection at its front, absorbs 33.3 by direct transitions. With only the radiative loss of a perfect absorber with that gap, a film's efficiency would be 27.3%.", "Spin–orbit coupling, which is left out, narrows the least direct gap by 0.09 eV, and may move the onsets by as much."]}, "run_times": {"this_property": ["HSE06 single point with band energies (18 atoms, 40 k-points, bands at 9 k-points): 43 s on 32 vCPUs (AMD EPYC).", "r²SCAN+rVV10 single point with independent-particle optics (18 atoms, 80 k-points, 224 bands, k·p interpolation between the k-points): 63 s on 16 vCPUs (AMD EPYC).", "r²SCAN+rVV10 single point with independent-particle optics (18 atoms, 80 k-points, 1 k-point for the optics, 28 empty bands): 32 s on 16 vCPUs (AMD EPYC).", "Together these used 48 vCPU-minutes."]}}